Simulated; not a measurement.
{"material": "amorphous Ge₃₇In₅Te₅₈", "family": "infrared chalcogenide glasses", "design": {"base": "Te", "second": "Ge", "second_percent": 37, "third": "In", "third_percent": 5, "fourth": null, "fourth_percent": 0}, "nominal_atomic_percent": {"Ge": 37.0, "In": 5.0, "Te": 58.0}, "method": "A learned potential (a NEP) cooled 6 melts of about 100 atoms (starting temperature 1200 K) at 0.7 to 6.3 K/ps, under 0.3 GPa, and another, PET-MAD, annealed them. r²SCAN+rVV10 then relaxed each glass's atoms and volume at 0 K. The melts were cooled under a load, which was chosen to bring six trial glasses near their measured densities. So fast a quench leaves more disorder than a real glass has, and the composition may really crystallise or unmix. The cells were relaxed in r²SCAN+rVV10 at one k-point, without spin, first by VASP and then more tightly by our DFT code, which moved a cell's atoms by up to 0.87 Å. The density, the neighbours, the spectrum and HSE06's levels are our DFT code's, of the cells as it left them. The moduli, the formation energy and any dielectric constant are VASP's, of the cells as VASP had left them. A cell counts as relaxed if no force is over 0.15 eV/Å. A learned potential proposes how the ions follow a strain or a field, and directions in which it slides are pinned. That can leave one cell's modulus a fifth too high. The moduli are Voigt's averages, an upper bound. Neighbours are counted within 0.4 Å of the sum of their covalent radii but not across four-membered rings, and their means are over the atoms. The mean bond length averages each kind of bond's median. The formation energy is from the elements' crystals and molecules, whose runs had their own cutoff and k-meshes, with no correction. The electrons' responses are plain r²SCAN's. The spectrum is our DFT code's, of independent electrons on a 2×2×2 mesh, with the empty bands raised by HSE06's shift. Tauc's line is fitted where α is 100,000 to 400,000 per cm. The index is at 1550 nm, from that spectrum alone. The index leaves out the defects' absorption, below the Tauc gap or under 0.25 eV in r²SCAN. A nearly gapless cell's index can be a fifth from the others'. The gap between a cell's HSE06 levels is left out where its gap at Γ in r²SCAN+rVV10 is under 0.25 eV, as such a cell may have a lower state with spin. In plain r²SCAN the mean gap of the cells whose HSE06 gaps are given is 0.43 eV at Γ, but 0.22 eV on the spectrum's mesh, so a gap at Γ can overstate a cell's band gap.", "check_against_measurements": {"summary": "Against measurements on chalcogenide films and glasses, this method's mean error, and its root-mean-square error in a change, were: density 3% low and 4% (32 cases, and 1 with no value); Young's modulus 14% low and 20% (32 cases); index 7% high and 11% (18 cases); dielectric constant κ 4% high and 24% (8 cases, and 2 with no value); Tauc gap 22% low and 29% (27 cases). Over amorphous materials of all sorts, they were 1% high and 2% for 50 bond lengths, and 1% high and 13% for 53 coordination numbers. Between like materials the Tauc gap did no better than predicting no change. There were too few cases to judge dielectric constant κ. No formation energy or thermal conductivity was compared. The check didn't have our DFT code's relaxation, spectra and levels, so the errors with those are untested.", "properties": {"density": {"bar": "met", "least_change_taken_as_resolved": "10%"}, "Young's modulus": {"bar": "missed, with an error in a change of 20%, against a bar of 13% and 44% for predicting no change", "least_change_taken_as_resolved": "22%"}, "refractive index": {"bar": "missed, with an error in a change of 11%, against a bar of 3.5% and 22% for predicting no change", "least_change_taken_as_resolved": "13%"}, "mean bond length": {"bar": "missed, with an error in a change of 2.7% among films, against a bar of 2% and 22% for predicting no change", "least_change_taken_as_resolved": "4%"}, "mean coordination number": {"bar": "missed, with an error in a change of 13% (15% among films), against a bar of 10% and 69% for predicting no change", "least_change_taken_as_resolved": "17%"}}, "failed": {"Tauc gap, between like materials": "an error in a change of 29%, against a bar of 9% and 24% for predicting no change"}}, "density_g_per_cm3": {"mean": 5.557, "standard_error": 0.031, "cells": 6}, "youngs_modulus_gpa": null, "refractive_index": {"mean": 4.549, "standard_error": 0.064, "cells": 6}, "tauc_gap_ev": {"mean": 0.392, "standard_error": 0.035, "cells": 6}, "mean_coordination": {"mean": 2.933, "standard_error": 0.02, "cells": 6}, "mean_bond_length_angstrom": {"mean": 2.732, "standard_error": 0.004, "cells": 6}, "formation_energy_ev_per_atom": {"mean": 0.012, "standard_error": 0.006, "cells": 6}, "reuss_lower_bound_on_youngs_modulus_gpa": null, "neighbours": {"Ge": {"Ge": {"number": 0.423, "median_distance_angstrom": 2.545}, "In": {"number": 0.027, "median_distance_angstrom": 2.696}, "Te": {"number": 3.032, "median_distance_angstrom": 2.718}}, "In": {"Ge": {"number": 0.2, "median_distance_angstrom": 2.696}, "Te": {"number": 3.967, "median_distance_angstrom": 2.848}}, "Te": {"Ge": {"number": 1.934, "median_distance_angstrom": 2.718}, "In": {"number": 0.342, "median_distance_angstrom": 2.848}, "Te": {"number": 0.201, "median_distance_angstrom": 2.872}}}, "spectrum": {"note": "Near and below the gap it includes the defect states that so fast a quench leaves. There one cell's transition can dominate, and so coarse a mesh can exaggerate it. Points that those lowest transitions dominate are left out.", "photon_energy_ev": [0.9, 1.4, 1.9, 2.4, 2.9, 3.4], "epsilon_2": [8.097, 11.482, 13.284, 14.949, 15.768, 15.793]}, "each_cells_hse06_gap_between_levels_at_gamma_ev": [0.797, 0.43, 0.439, null, 0.703, 0.775], "hse06_shift_of_the_spectrum_ev": 0.27, "each_cells_refractive_index": [4.578, 4.461, 4.777, 4.351, 4.696, 4.463], "notes_on_the_results": {"why_null": "Values of youngs_modulus_gpa and reuss_lower_bound_on_youngs_modulus_gpa that aren't known to be sound are left out.", "remarks": ["5 of the 6 melts showed Bragg peaks at first, and ended amorphous only when cooled again, faster.", "Cell 2 gave no response to a field. As VASP had left it, its gap in r²SCAN is under 0.25 eV, which is too narrow for a finite field.", "Cell 3 gave no response to a field. As VASP had left it, its gap in r²SCAN is under 0.25 eV, which is too narrow for a finite field.", "Cell 4 gave no response to a field. As VASP had left it, its gap in r²SCAN is under 0.25 eV, which is too narrow for a finite field.", "HSE06's highest filled and lowest empty levels at Γ may be a defect's.", "HSE06's shift is how much further apart it puts the six levels on each side of the gap, on average, than r²SCAN does.", "Tauc's line is fitted to the cells' mean r²SCAN spectrum of independent electrons, raised by HSE06's shift, where α is 100,000 to 400,000 cm⁻¹.", "The cells that have a spectrum have a mean density of 5.557 g/cm³.", "These cells' mean spectrum absorbs at the index's wavelength (α is about 70,000 cm⁻¹), so that figure is the real part."]}, "run_times": ["melt and quench on a learned NEP in LAMMPS, and an anneal on PET-MAD-S 1.6, 6 runs (99 to 101 atoms): 1,002 to 1,349 s each on 4 vCPUs (AMD EPYC, Intel Xeon).", "r²SCAN+rVV10 relaxation in our DFT code, 6 runs (99 to 101 atoms): 145 to 340 s each on 8 vCPUs (AMD EPYC, Intel Xeon).", "r²SCAN optical spectrum and HSE06 levels in our DFT code, 6 runs (99 to 101 atoms): 116 to 497 s each on 16 vCPUs (AMD EPYC, Intel Xeon)."]}